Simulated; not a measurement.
{"formula": "YZrO3", "space_group": "C2", "property": "refractive index and optical absorption", "method": {"name": "r²SCAN by independent particles, moved to HSE06's gap, without excitons, local fields, phonons or spin–orbit coupling", "program": "dft", "known_error": "In our tests on 54 crystals with direct gaps over 1.2 eV, it missed the refractive index measured below the gap by 3% on average, while Abbe numbers were about a quarter too high, and absorption near the edge was often only half the measured."}, "notes": ["The onsets share the error of HSE06's gap. In our tests on 150 semiconductors to which it gave 1 to 4 eV, HSE06 missed the measured gap by 0.3 eV on average, and was up to about 1 eV too narrow in ionic ones."], "caution": "The crystal's structure or ground state is in some doubt; see the notes after the results.", "structure": {"cell": {"a": 14.656, "b": 10.292, "c": 10.336, "beta": 134.8}, "sites": [["Y", "2a", 0, 0, 0], ["Y", "2a", 0, 0.4982, 0], ["Y", "4c", 0.0213, 0.2134, 0.7583], ["Y", "4c", 0.0207, 0.7142, 0.2826], ["Y", "4c", 0.2316, 0.9823, 0.461], ["Zr", "2b", 0, 0.4646, 0.5], ["Zr", "2b", 0, 0.968, 0.5], ["Zr", "4c", 0.2286, 0.4822, 0.9979], ["Zr", "4c", 0.2363, 0.7163, 0.7608], ["Zr", "4c", 0.2386, 0.215, 0.7173], ["O", "4c", 0.1135, 0.8464, 0.2172], ["O", "4c", 0.1161, 0.3515, 0.0067], ["O", "4c", 0.1187, 0.338, 0.4819], ["O", "4c", 0.1232, 0.1407, 0.2397], ["O", "4c", 0.1254, 0.5916, 0.5353], ["O", "4c", 0.1281, 0.6257, 0.9997], ["O", "4c", 0.1304, 0.086, 0.7255], ["O", "4c", 0.1304, 0.8399, 0.786], ["O", "4c", 0.1444, 0.5833, 0.2758], ["O", "4c", 0.1478, 0.8501, 0.5417], ["O", "4c", 0.1502, 0.0765, 0.0107], ["O", "4c", 0.1603, 0.3518, 0.7804]], "relaxed_in": "r²SCAN", "starting_structure": "a calculated one from the Alexandria database"}, "values": {"refractive_index_at_long_wavelengths": 2.53, "electronic_permittivity": 6.42, "refractive_index_at_589_nm": 2.69, "refractive_index_at_589_nm_by_polarisation": {"along b": 2.42, "at 14° from a": 2.61, "at 58° from c": 3.02}, "birefringence_at_long_wavelengths": 0.136, "birefringence_at_589_nm": 0.601, "abbe_number": null, "onset_of_direct_absorption_at_1_per_μm_eV": 1.25, "onset_above_band_gap_eV": 0.06, "onset_of_direct_absorption_at_10_per_μm_eV": 1.45, "direct_absorption_at_589_nm_per_μm": 14, "efficiency_of_an_ideal_solar_cell_0.5_μm_thick_by_direct_absorption_percent": 31.1}, "ground_state": {"method": "r²SCAN", "program": "dft", "energy_above_hull_meV_per_atom": 87, "magnetic_order": "none"}, "notes_on_the_results": {"notes": ["Every transition is moved up by 0.50 eV, which makes the least direct gap 1.23 eV, as in HSE06. The band gap in HSE06 is 1.20 eV, and without phonons nothing is absorbed between the two.", "The transition across r²SCAN's least direct gap, at Γ, is weak: its Kane energy 2|p|²/m is 0.05 eV, as a mean over polarisations. No transition at that point up to 3.0 eV higher has a mean Kane energy of 1 eV.", "The polarisations' onsets lie close together: their spread, from where one reaches 1 per μm to where all do, is 0.04 eV.", "Up to 8 eV, the mean ε₂, smoothed, has peaks of 3.5 at 1.5 eV, 4.1 at 2.3 eV and 2.3 at 3.7 eV.", "Light of 589 nm lies above the direct gap, so the index there is the real part of a complex one, which we haven't tested and which can change fast with the wavelength. The mean index doesn't rise from 656 nm to 486, where it is 2.47 and 2.37, so it has no Abbe number.", "Sunlight (AM1.5G) offers 40.2 mA/cm² above the band gap of 1.20 eV, of which a film 500 nm thick on a mirror, with no reflection at its front, absorbs 37.6. With only the radiative loss of a perfect absorber with that gap, a film's efficiency would be 31.1%.", "The remaining notes are on the crystal's structure and ground state.", "Learned potentials relaxed some other structures of this formula and put them higher, and DFT didn't calculate them, so one may still be lower.", "At its size, the gap in r²SCAN is typically 20 to 40% too narrow, by our tests, and can be under half the real one."]}, "run_times": {"this_property": ["HSE06 single point with band energies (40 atoms, 3×3×3 k-mesh, bands at 5 k-points): 2.6 min on 32 vCPUs (AMD EPYC).", "r²SCAN single point with independent-particle optics, 2 runs (40 atoms, 4×4×4 k-mesh): 57 s (1 k-point for the optics, 131 empty bands) and 44 min (199 empty bands) on 16 vCPUs (AMD EPYC).", "Together these used 13 vCPU-hours."]}}